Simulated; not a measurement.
{"formula": "Y2MgPd3", "space_group": "P-3m1", "property": "optical response and colour of a metal", "method": {"name": "r²SCAN", "program": "dft", "known_error": "In our tests on 21 metals, its reflectance near 633 nm missed the measured one by 4 percentage points in the median, but by 19 to 28 in copper, TiN and AuAl₂, and in an earlier test by 38 in VN."}, "notes": ["The spectrum is that of independent particles, without local fields or spin–orbit coupling. The free electrons' damping isn't calculated, but taken as 0.1 eV. The transitions between bands are smeared by 0.1 eV, and their lifetimes, which would smooth peaks and dips, are left out.", "A reflectance is a flat surface's at normal incidence, and the colour is that of its mirror reflection in daylight. They and ε are means over polarisations. The film is free-standing and has that mean ε, and the sunlight is AM1.5G. The sphere is far smaller than the wavelength, and a value for a range is a mean over photon energy. The dip is the lowest clear local minimum from 390 to 750 nm, and its place is only rough.", "The lowest plasmon is taken as the first energy at which ε₁ rises through zero with an ε₂ under 2, or under 5 if that zero is sharp. The strongest peak of energy loss can lie far higher. Over 8 eV ε₁ often grazes zero, so the plasmon can be many eV wide, and another zero could have counted. Its energy hasn't been tested against measurement."], "values": {"unscreened_plasma_energy_of_free_electrons_eV": 4.64, "polarisation_of_plasmon_and_onset": "none, as they are those of the mean ε", "lowest_plasmon_eV": 11.36, "interband_onset_eV": null, "reflectance_percent": {"450 nm": 34, "550 nm": 52, "633 nm": 74, "650 nm": 76}, "permittivity_at_633_nm": {"ε1": -8.4, "ε2": 4.8}, "dip_in_reflectance": {"wavelength_nm": 410, "reflectance_percent": 28}, "interband_ε2": {"0.5 eV": 102, "0.75 eV": 50, "1 eV": 30, "1.25 eV": 17, "1.5 eV": 9.7, "2 eV": 4.5, "3 eV": 5.4, "5 eV": 7.0}, "plasmonic_quality_−ε1/ε2_at_633_nm": 1.7, "colour_CIELAB": {"L*": 79, "a*": 8, "b*": 23, "C*": 24}, "sunlight_absorbed_by_an_opaque_piece_percent": 31, "daylight_through_a_10_nm_film_percent": 56, "width_of_hyperbolic_range_eV": 0.0, "absorption_of_a_small_sphere_in_water_um2_per_um3": {"400 to 700 nm": 37, "700 to 1350 nm": 3.5}, "mean_interband_ε2_from_800_to_2500_nm": 35}, "structure": {"cell": {"a": 4.837, "c": 11.731}, "sites": [["Y", "1a", 0, 0, 0], ["Y", "1b", 0, 0, 0.5], ["Y", "2d", "1/3", "2/3", 0.1805], ["Mg", "2d", "1/3", "2/3", 0.6647], ["Pd", "2c", 0, 0, 0.2529], ["Pd", "2d", "1/3", "2/3", 0.4257], ["Pd", "2d", "1/3", "2/3", 0.9148]], "relaxed_in": "r²SCAN", "starting_structure": "a calculated one from the Alexandria database"}, "ground_state": {"method": "r²SCAN", "program": "dft", "energy_above_hull_meV_per_atom": 31, "magnetic_order": "none"}, "notes_on_the_results": {"notes": ["The free electrons' plasma energy is 4.64 eV (4.6 across c and 4.7 along c). The mean ε₁ first rises through zero at 2.82 eV, but with an ε₂ of 5.1 that is too damped to count as a plasmon. The lowest zero that is sharp, or has little loss, is the plasmon at 11.36 eV.", "Up to 8 eV, the mean ε₂ of the transitions between bands has a local peak of 8.1 at 4.3 eV. It is already over 1 at 0.3 eV, the lowest energy that is looked at, so no onset is given. A clear window, in which it stays under 1 just above the plasmon, is looked for only where the plasmon lies under 5 eV.", "At 633 nm, by axis, ε is −7.5 + 5.1i across c and −10 + 4.1i along c. Depending on the polarisation, it reflects 70% across c and 81% along c, a contrast of 11 points.", "Between 0.5 and 5 eV, a small sphere of it in water absorbs with its most prominent peak at 2.26 eV, where its cross-section for each volume is 47 μm² per μm³ and ε is −3.2 + 5.1i for the polarisation that absorbs most. The sphere's plasmon needs ε₁ near −3.5 and a small ε₂.", "From 5.40 eV to 5.66 eV, ε₁ is negative for one polarisation and positive for another. But to count as hyperbolic it has to be larger in size than ε₂ in both, and no such range is 0.05 eV wide. Within that stretch it comes nearest at 5.55 eV, where ε is 0.53 + 7.6i across c and −0.47 + 6.7i along c."]}, "run_times": {"this_property": ["r²SCAN single point with independent-particle optics (12 atoms, 243 k-points, 206 bands, k·p interpolation between the k-points): 2.0 min on 4 vCPUs (AMD EPYC)."]}}